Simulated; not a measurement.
{"formula": "SrMgAgAu", "space_group": "R3m", "property": "Bader charges", "method": {"name": "r²SCAN, with Bader's analysis of the density", "program": "our DFT code", "known_error": "In our tests on over 100 crystals, our DFT code's and VASP's mean charges of an element differed by 0.01 e in the median, and by about 0.3 e at most, in perchlorates, where our DFT code's match a calculation with all the electrons."}, "notes": ["A Bader charge is not an oxidation state: in a salt it's usually smaller, and in an alloy it also counts how the atoms share the space.", "Our own script averages the atoms' charges, and gives any maximum of the density on a bond between two like atoms of a non-metal or metalloid to those atoms.", "Electrons between the atoms, as in an electride, count as an atom's unless the density has a maximum there.", "The values leave out spin–orbit coupling."], "values": {"mean_charges_e": {"Sr": 1.39, "Mg": 1.44, "Ag": -1.08, "Au": -1.76}, "mean_basin_volumes_Å3": {"Sr": 21.4, "Mg": 8.7, "Ag": 33.2, "Au": 38.4}}, "structure": {"cell": {"a": 4.709, "c": 15.874}, "sites": [["Sr", "3a", 0, 0, 0], ["Mg", "3a", 0, 0, 0.4939], ["Ag", "3a", 0, 0, 0.2029], ["Au", "3a", 0, 0, 0.7977]], "relaxed_in": "r²SCAN", "starting_structure": "a calculated one from the Alexandria database"}, "ground_state": {"method": "r²SCAN", "program": "our DFT code", "energy_above_hull_meV_per_atom": 38, "magnetic_order": "none"}, "run_times": {"this_property": ["Our DFT code, r²SCAN single point with Bader charges (4 atoms, 1,960 k-points): 38 s on 4 vCPUs (Intel Xeon)."]}}